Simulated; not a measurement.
{"formula": "BaMgSn3", "space_group": "I-4m2", "property": "orbital make-up of the electronic states", "method": {"name": "r²SCAN, with Löwdin's projections of the states", "program": "our DFT code", "known_error": "In our tests on 61 crystals, our DFT code and VASP agreed within 0.05 eV on a centre and 1 point on a share nine times in ten, but another choice of orbitals often changes a share by 10 to 60% of itself, and typically moves a centre by 0.1 eV, or by 0.3 for an early metal's d and 0.7 for a metal's p."}, "notes": ["Our DFT code projects the states on free atoms' orbitals, made orthogonal by Löwdin's method, and our own script averages over energy, so counts and shares are approximate.", "A shell's centre is the mean energy of the middle 80% of its filled states, over all its element's atoms, and its marks are the means around their 10% and 90% points. Its count includes its share of the bonds, so a formally empty shell has one too.", "Energies are from the Fermi level, and states are counted down to −17 eV. A shell may have gaps between its marks, so its centre is a mean and needn't be a level. Weight in a distant band can pull a mark far out, and the centre too.", "Densities of states are of both spins, and are converged to about 5%, except beside narrow peaks and in dips. Those at the Fermi level are averaged over about 0.1 eV, so beside a steep edge they take in its tail.", "The rest of the states lies in shells that aren't named, such as most elements' outer s, or in no orbital, as between the atoms. Most metals' empty p shells aren't projected on, so their neighbours' counts and shares take in part of that weight.", "The empty d shell of Ba is projected on for the shares, and not for the counts.", "The d shell of Ba is wide enough to take in part of the neighbours' states, so its weight at the Fermi level can be too high.", "These states are calculated without spin–orbit coupling, which would split Ba 5p and Sn 5p.", "The remaining notes are on the crystal's structure and ground state.", "r²SCAN puts grey tin, the reference for Sn, about 0.1 eV per atom too far below white tin, the metal (against the real difference in Mehl et al., arXiv:2010.07168). So a metal's formation energy can be about 0.1 eV too high for each Sn atom, as our fit to measured intermetallics also finds, with a wide scatter. That changes its energy above the hull only where elemental Sn is a competing phase."], "structure": {"cell": {"a": 4.909, "c": 13.046}, "sites": [["Ba", "2a", 0, 0, 0], ["Mg", "2c", 0, 0.5, 0.25], ["Sn", "2d", 0, 0.5, 0.75], ["Sn", "4e", 0, 0, 0.3827]], "relaxed_in": "r²SCAN", "starting_structure": "a calculated one from the Alexandria database"}, "values": {"filled_shells": {"Ba 5p": {"electrons_per_atom": 6.0, "centre_eV": -14.6, "lower_mark_eV": -14.7, "upper_mark_eV": -14.5}, "Sn 5s": {"electrons_per_atom": 1.6, "centre_eV": -7.37, "lower_mark_eV": -9.7, "upper_mark_eV": -2.1}, "Sn 5p": {"electrons_per_atom": 3.2, "centre_eV": -2.89, "lower_mark_eV": -7.1, "upper_mark_eV": -0.8}}, "states_at_the_fermi_level_per_eV_per_atom": 0.25, "mean_states_per_eV_per_atom_in_ranges_from_the_fermi_level": {"−1.5 to 0 eV": 0.41, "−0.3 to 0 eV": 0.2, "0 to 0.3 eV": 0.31, "0 to 1.5 eV": 0.57}, "shares_at_the_fermi_level_percent": {"Sn 5p": 48, "Ba 5d": 25, "Sn 5s": 15, "the rest": 13}, "states_at_the_fermi_level_per_eV_per_atom_of_its_element": {"Ba 5d": 0.32, "Sn 5s": 0.062, "Sn 5p": 0.2}}, "ground_state": {"method": "r²SCAN", "program": "our DFT code", "energy_above_hull_meV_per_atom": 62, "magnetic_order": "none"}, "notes_on_the_results": {"notes": ["Within 1.5 eV of the Fermi level the density of states, per eV and atom and averaged over about 0.1 eV, is highest (0.82) at +1.25 eV. Within 1.5 eV of the Fermi level it is lowest (0.19) at −0.15 eV.", "The remaining notes are on the crystal's structure and ground state.", "The crystal's relaxation began in space group C2 with 5 atoms in the primitive cell, and ended within 0.03 Å of the higher symmetry of space group I-4m2."]}, "run_times": {"this_property": ["Our DFT code, r²SCAN single point with density of states, 2 runs (5 atoms, 384 k-points, 1,960-point k-mesh for the density of states): 31 to 38 s each on 16 vCPUs (AMD EPYC).", "Of these, the runs added for the analysis of the shells (methods run: r²SCAN) used 8.3 vCPU-minutes.", "Of these, the runs added for the analysis of the Fermi level (methods run: r²SCAN) used 10 vCPU-minutes.", "A calculation may also rest on runs that weren't added for it."]}}